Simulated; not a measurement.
{"material": "Ca(111) on W₂C(101) (ζ-Fe₂N structure)", "family": "metal films on conducting carbides and nitrides", "design": {"metal": "Ca(111)", "substrate": "W2C(101)"}, "interface": "Ca(111) on W₂C(101) (ζ-Fe₂N structure)", "metal_structure": "fcc", "model": "A clean film on a clean face, at 0 K. It is strained to a common cell with at least six of its atoms to a layer, and never to a smaller one or a multiple of that, even where the two lattices match, so it usually meets the face at many different sites. The work of adhesion is the work to part them, or twice the metal's surface energy if that is less. The contact angle follows from it by the Young–Dupré equation.", "method": "r²SCAN+rVV10 with PAW at 450 eV, in the DFT code. The learned potential PET-MAD searched for the face's reconstruction and the film's placing, and DFT relaxed the lowest that it found, with the ceramic's lower half held and the film's outer layers rigid. There is no dipole correction. Each material's crystal and surface energy, and an insulator's band edges, were calculated once beforehand, and aren't among this design's timed runs.", "check_against_measurements": {"summary": "The work of adhesion was compared with published wetting, mostly read at second hand (Samsonov 1980, Xiao 1996, Nicholas 1998, Frage 2002, and others). Nearly all is of liquid drops, whose works were divided by 0.78, the median ratio of the liquids' measured tensions to the calculated surface energies. Only six pairs on these crystals were scored, too few for a verdict. Changes between Ag, Cu, Co and Ni on TiN were 0.89 J/m² off, against 1.68 for predicting none. The one change of substrate was 2.7 J/m² off, against a single doubtful angle for Co on ZrN, so the least change is supported only for a change of metal. On TiN and TiC, Ag, Cu, Co and Sn came out 0.5 to 1.2 J/m² too high. Pairs that reacted in the laboratory or were disputed were left out, though some are allowed here, such as Co on TiC. The angle was not scored, and the height is unchecked. Those six are all on the rock salt structure. Two that were found later, Cu on Mo₂C and Ag on Ti₂SnC, were missed by 0.1 and 0.2 J/m². The second was calculated to wet fully, so its value is just twice silver's surface energy. The other structures are unchecked, as are films of Sb, Bi and compounds.", "properties": {"work of adhesion": {"bar": "missed, with an error in a change of 1.30 J/m² where at most 0.45 was allowed, on 4 independent changes where 8 were needed", "least_change_taken_as_resolved": "1.5 J/m²"}}}, "known_limit": "The work to part is the strained film's, while the metal's surface energy is the unstrained one. The contact angle, the cap on the work of adhesion and any interface energy therefore mix the two, and may be biased where the strain changes the film's area by over 5%, as it does in this cell. The size of that bias wasn't calculated.", "work_of_adhesion_J_per_m2": 1.12, "work_to_part_J_per_m2": 2.55, "work_to_part_before_sides_relax_J_per_m2": 2.81, "work_to_part_by_PET_MAD_J_per_m2": 2.25, "given_back_as_sides_relax_J_per_m2": {"film": 0.15, "ceramic": 0.1}, "contact_angle_degrees": 0, "metal_surface_energy_J_per_m2": 0.56, "ceramic_surface_energy_mean_of_both_faces_J_per_m2": 3.32, "first_layer_above_highest_ceramic_atom_angstrom": 1.98, "first_layer_to_nearest_ceramic_atom": {"Ca–W": {"least_angstrom": 3.0, "mean_angstrom": 3.12, "film_atoms": 6, "film_atoms_near_the_least": 6, "near_means_within_angstrom": 0.35}, "Ca–C": {"least_angstrom": 2.38, "mean_angstrom": 2.7, "film_atoms": 6, "film_atoms_near_the_least": 4, "near_means_within_angstrom": 0.35}}, "in_the_top_angstrom_of_a_cell_of_the_bare_face": "2 C and 4 W", "area_angstrom2": 85.1, "film_principal_strains": [0.032, 0.0305], "angle_as_laid_between_film_shortest_in_plane_bond_and_face_shortest_repeat_degrees": 0.0, "k_mesh": [4, 2, 1], "crystals": ["W₂C is indexed in Pbcn, with a = 4.710 Å, b = 6.064 Å, c = 5.195 Å, as DFT relaxed it. It started from the Materials Project's entry mp-2034, which PET-MAD relaxed first."], "structure_relaxed_by_PET_MAD": {"cell_angstrom": [[-7.013, 0.0, 0.0], [0.0, -12.129, 0.0], [0.0, 0.0, 32.09]], "elements": ["W", "W", "W", "W", "C", "C", "C", "C", "W", "W", "W", "W", "W", "W", "W", "W", "C", "C", "C", "C", "W", "W", "W", "W", "W", "W", "W", "W", "C", "C", "C", "C", "W", "W", "W", "W", "W", "W", "W", "W", "C", "C", "C", "C", "W", "W", "W", "W", "W", "W", "W", "W", "C", "C", "C", "C", "W", "W", "W", "W", "W", "W", "W", "W", "C", "C", "C", "C", "W", "W", "W", "W", "Ca", "Ca", "Ca", "Ca", "Ca", "Ca", "Ca", "Ca", "Ca", "Ca", "Ca", "Ca", "Ca", "Ca", "Ca", "Ca", "Ca", "Ca", "Ca", "Ca", "Ca", "Ca", "Ca", "Ca"], "positions_angstrom": [[-6.372, -3.797, 5.741], [-6.372, -9.861, 5.741], [-6.339, -0.765, 5.764], [-6.339, -6.83, 5.764], [-1.356, -0.767, 5.712], [-1.356, -6.831, 5.712], [-4.879, -2.286, 5.5], [-4.879, -8.351, 5.5], [-3.344, -0.906, 6.175], [-3.344, -6.97, 6.175], [-3.362, -3.673, 6.168], [-3.362, -9.738, 6.168], [-1.201, -2.298, 7.194], [-1.201, -8.362, 7.194], [-1.197, -5.322, 7.227], [-1.197, -11.386, 7.227], [-3.292, -5.315, 7.456], [-3.292, -11.38, 7.456], [-1.377, -3.821, 5.686], [-1.377, -9.886, 5.686], [-5.376, -5.303, 7.699], [-5.376, -11.367, 7.699], [-5.358, -2.315, 7.8], [-5.358, -8.379, 7.8], [-3.115, -3.803, 8.934], [-3.115, -9.867, 8.934], [-3.112, -0.756, 8.939], [-3.112, -6.82, 8.939], [-1.658, -2.296, 9.224], [-1.658, -8.361, 9.224], [-5.175, -0.734, 9.216], [-5.175, -6.798, 9.216], [-0.227, -0.745, 9.477], [-0.227, -6.809, 9.477], [-0.185, -3.777, 9.523], [-0.185, -9.842, 9.523], [-5.073, -2.304, 10.675], [-5.049, -8.368, 10.668], [-4.999, -5.34, 10.735], [-4.988, -11.397, 10.717], [-0.09, -5.329, 10.957], [-0.086, -11.372, 10.93], [-3.61, -3.78, 11.036], [-3.598, -9.835, 11.033], [-2.181, -5.313, 11.264], [-2.187, -11.371, 11.249], [-2.134, -2.29, 11.258], [-2.117, -8.354, 11.284], [-6.986, -3.797, 12.413], [-6.999, -9.852, 12.379], [-6.946, -0.73, 12.387], [-6.944, -6.808, 12.47], [-2.023, -0.763, 12.704], [-2.01, -6.823, 12.772], [-5.538, -2.285, 12.771], [-5.507, -8.381, 12.719], [-4.1, -0.739, 12.977], [-4.093, -6.81, 12.968], [-4.056, -3.739, 13.11], [-3.98, -9.834, 13.139], [-1.812, -2.426, 14.012], [-1.793, -8.48, 14.074], [-1.958, -5.238, 14.142], [-1.857, -11.379, 14.134], [-0.419, -3.877, 14.637], [-0.447, -9.958, 14.762], [-3.983, -5.306, 14.516], [-3.841, -11.452, 14.607], [-6.01, -5.418, 14.559], [-5.885, -11.373, 14.52], [-6.348, -2.003, 14.655], [-6.072, -8.388, 14.644], [-10.862, -1.388, 16.263], [-7.462, 0.228, 17.012], [-10.95, -6.282, 16.715], [-7.501, -3.758, 17.065], [-10.874, -9.878, 16.547], [-7.592, -7.56, 17.032], [-6.245, -1.75, 20.219], [-9.774, 0.237, 20.166], [-6.261, -5.798, 20.254], [-9.799, -3.813, 20.15], [-6.239, -9.823, 20.194], [-9.782, -7.856, 20.226], [-8.6, -1.78, 23.387], [-5.093, 0.242, 23.387], [-8.6, -5.823, 23.387], [-5.093, -3.801, 23.387], [-8.6, -9.866, 23.387], [-5.093, -7.844, 23.387], [-10.937, -1.78, 26.59], [-7.431, 0.242, 26.59], [-10.937, -5.823, 26.59], [-7.431, -3.801, 26.59], [-10.937, -9.866, 26.59], [-7.431, -7.844, 26.59]]}, "structure_relaxed_by_DFT": {"cell_angstrom": [[-7.013, 0.0, 0.0], [0.0, -12.129, 0.0], [0.0, 0.0, 32.09]], "elements": ["W", "W", "W", "W", "C", "C", "C", "C", "W", "W", "W", "W", "W", "W", "W", "W", "C", "C", "C", "C", "W", "W", "W", "W", "W", "W", "W", "W", "C", "C", "C", "C", "W", "W", "W", "W", "W", "W", "W", "W", "C", "C", "C", "C", "W", "W", "W", "W", "W", "W", "W", "W", "C", "C", "C", "C", "W", "W", "W", "W", "W", "W", "W", "W", "C", "C", "C", "C", "W", "W", "W", "W", "Ca", "Ca", "Ca", "Ca", "Ca", "Ca", "Ca", "Ca", "Ca", "Ca", "Ca", "Ca", "Ca", "Ca", "Ca", "Ca", "Ca", "Ca", "Ca", "Ca", "Ca", "Ca", "Ca", "Ca"], "positions_angstrom": [[-6.372, -3.797, 5.741], [-6.372, -9.861, 5.741], [-6.339, -0.765, 5.764], [-6.339, -6.83, 5.764], [-1.356, -0.767, 5.712], [-1.356, -6.831, 5.712], [-4.879, -2.286, 5.5], [-4.879, -8.351, 5.5], [-3.344, -0.906, 6.175], [-3.344, -6.97, 6.175], [-3.362, -3.673, 6.168], [-3.362, -9.738, 6.168], [-1.201, -2.298, 7.194], [-1.201, -8.362, 7.194], [-1.197, -5.322, 7.227], [-1.197, -11.386, 7.227], [-3.292, -5.315, 7.456], [-3.292, -11.38, 7.456], [-1.377, -3.821, 5.686], [-1.377, -9.886, 5.686], [-5.376, -5.303, 7.699], [-5.376, -11.367, 7.699], [-5.358, -2.315, 7.8], [-5.358, -8.379, 7.8], [-3.115, -3.803, 8.934], [-3.115, -9.867, 8.934], [-3.112, -0.756, 8.939], [-3.112, -6.82, 8.939], [-1.658, -2.296, 9.224], [-1.658, -8.361, 9.224], [-5.175, -0.734, 9.216], [-5.175, -6.798, 9.216], [-0.227, -0.745, 9.477], [-0.227, -6.809, 9.477], [-0.185, -3.777, 9.523], [-0.185, -9.842, 9.523], [-5.042, -2.302, 10.66], [-5.038, -8.373, 10.651], [-4.996, -5.339, 10.734], [-4.992, -11.4, 10.719], [-0.081, -5.329, 10.953], [-0.078, -11.369, 10.929], [-3.597, -3.788, 11.049], [-3.592, -9.848, 11.036], [-2.165, -5.322, 11.25], [-2.166, -11.375, 11.239], [-2.153, -2.277, 11.266], [-2.148, -8.34, 11.287], [-6.994, -3.78, 12.397], [-7.015, -9.833, 12.38], [-6.958, -0.709, 12.412], [-6.956, -6.784, 12.477], [-2.007, -0.73, 12.717], [-2.01, -6.799, 12.764], [-5.546, -2.26, 12.699], [-5.528, -8.347, 12.664], [-4.088, -0.713, 12.944], [-4.091, -6.782, 12.955], [-4.055, -3.7, 13.12], [-4.013, -9.796, 13.116], [-1.812, -2.425, 13.989], [-1.803, -8.482, 14.043], [-1.948, -5.225, 14.151], [-1.886, -11.328, 14.134], [-0.426, -3.874, 14.648], [-0.422, -9.947, 14.782], [-3.947, -5.324, 14.524], [-3.858, -11.465, 14.61], [-5.97, -5.336, 14.496], [-5.886, -11.388, 14.462], [-6.276, -2.144, 14.603], [-6.062, -8.427, 14.595], [-10.835, -1.395, 16.289], [-7.464, 0.195, 16.96], [-10.988, -6.218, 16.73], [-7.584, -3.774, 17.061], [-10.845, -9.887, 16.542], [-7.604, -7.517, 17.001], [-6.244, -1.739, 20.131], [-9.777, 0.247, 20.093], [-6.287, -5.798, 20.214], [-9.833, -3.812, 20.103], [-6.241, -9.813, 20.087], [-9.782, -7.852, 20.163], [-8.605, -1.771, 23.301], [-5.099, 0.25, 23.301], [-8.605, -5.814, 23.301], [-5.099, -3.793, 23.301], [-8.605, -9.857, 23.301], [-5.099, -7.836, 23.301], [-10.943, -1.771, 26.504], [-7.436, 0.25, 26.504], [-10.943, -5.814, 26.504], [-7.436, -3.793, 26.504], [-10.943, -9.857, 26.504], [-7.436, -7.836, 26.504]]}, "work_of_adhesion_is_capped": "The calculated work to part is larger than the metal's own work of cohesion, so the work of adhesion is the latter. The work to part is the interface's, and a margin of under about 0.1 J/m² doesn't settle which would break first.", "run_times": ["search of a film's placings with PET-MAD (96 atoms): 63 s on 16 vCPUs (AMD EPYC).", "r²SCAN+rVV10 relaxation of a slab, 5 runs (24 to 96 atoms): 64 to 455 s each on 16 vCPUs (AMD EPYC, Intel Xeon)."]}